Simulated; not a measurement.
{"formula": "Sr2SnS5", "space_group": "P2_12_12", "property": "surface energy and band edges", "of": {"face": "(1 0 0)", "terminations": ["S, with 2 S at 0.60 Å beneath it as cut", "Sn, with S at 0.59 Å beneath it as cut"]}, "method": {"name": "r²SCAN on a slab", "program": "dft"}, "notes": ["The cut breaks 13.9 Sr–S (3.11 to 3.30 Å) and 4.6 Sn–S (2.46 to 2.61 Å) bonds per nm², for the two new faces together.", "The slab's two sides differ, so its energy and stress are their means, and any pair of numbers is in the order of the terminations.", "The slab is bare and stoichiometric. A learned potential (PET-OMat) chose its cut.", "The values leave out spin–orbit coupling.", "The remaining notes are on the crystal's structure and ground state.", "The gap in r²SCAN is typically 20 to 30% too narrow, by our tests."], "caution": "Some of these results are doubtful; see the notes after them.", "structure": {"cell": {"a": 11.767, "b": 15.806, "c": 4.102}, "sites": [["Sr", "4c", 0.1228, 0.1785, 0.4896], ["Sr", "4c", 0.2479, 0.9291, 0.4761], ["Sn", "4c", 0.0631, 0.631, 0.9465], ["S", "2a", 0, 0, 0.2641], ["S", "2b", 0, 0.5, 0.6031], ["S", "4c", 0.0511, 0.8965, 0.9868], ["S", "4c", 0.1135, 0.7269, 0.494], ["S", "4c", 0.1346, 0.3219, 0.0161], ["S", "4c", 0.2498, 0.0689, 0.9694]], "relaxed_in": "r²SCAN", "starting_structure": "a calculated one from the Materials Project", "slab": {"atoms": 64, "thickness_A": 23.5, "surface_cell": {"a": 4.1, "b": 15.81, "gamma": 90.0}}}, "values": {"mean_surface_energy_J_per_m2": null, "ionisation_energy_eV": null, "electron_affinity_eV": null}, "ground_state": {"method": "r²SCAN", "program": "dft", "energy_above_hull_meV_per_atom": 10, "magnetic_order": "none"}, "notes_on_the_results": {"notes": ["As cut, the slab has an electric field inside, from a polar cut or from charge that passes between its sides, and it wasn't relaxed. Another termination of this face needn't have one. Such a field tilts a slab's levels, and makes its energy depend on its thickness. So its figures are unreliable, and none is given as a value.", "The remaining notes are on the crystal's structure and ground state.", "The crystal lies 10 meV per atom above another structure of this formula, one built by analogy with a form of Sr₂SnSe₅, in space group P2_12_12 too but with its atoms arranged differently."], "on_the_method": {"known_error": "None applies, since it gives no value."}}, "run_times": {"this_property": ["The learned potential PET-OMat, first guess at the structure, which DFT may not use (32 atoms): 11 s on 4 vCPUs (AMD EPYC).", "The learned potential PET-OMat, screening and relaxations of candidate slabs, 3 runs (at most 128 atoms): from 42 s (1 face) to 11 min (14 faces) on 16 vCPUs (AMD EPYC), summing to 13 min.", "r²SCAN relaxation in a fixed cell, 8 runs (cell with vacuum): from 36 s (32 atoms, 8 k-points, 6 steps) to 6.5 min (192 atoms, 2 k-points, 9 steps) on 16 vCPUs (Intel Xeon), summing to 28 min.", "r²SCAN single point, 16 runs: from 13 s (32 atoms, 8 k-points, cell with vacuum) to 10 min (192 atoms, 6 k-points, cell with vacuum) on 16 vCPUs, summing to 43 min.", "r²SCAN single point, 3 runs (32 atoms): from 44 s (20 k-points) to 69 s (30 k-points) on 4 vCPUs (Intel Xeon), summing to 3.0 min.", "r²SCAN single point with band energies, 4 runs (cell with vacuum): from 1.9 min (64 atoms, 10 k-points, bands at 21 k-points) to 23 min (192 atoms, 6 k-points, bands at 9 k-points) on 16 vCPUs (Intel Xeon), summing to 47 min.", "r²SCAN single point with band energies, 2 runs (32 atoms, bands at 1 k-point): 42 s (12 k-points) and 60 s (24 k-points) on 4 vCPUs (Intel Xeon).", "HSE06 single point with band energies (32 atoms, 12 k-points, bands at 2 k-points): 58 s on 32 vCPUs (Intel Xeon).", "HSE06 single point, 4 runs (cell with vacuum): from 87 s (32 atoms, 6 k-points) to 7.7 min (128 atoms, 2 k-points) on 16 vCPUs (Intel Xeon), summing to 19 min.", "Together these used 41 vCPU-hours.", "These runs were for 5 cuts of its faces together."]}}